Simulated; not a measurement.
{"step": "cyclo[CCH(O)CH2CH2CCHCH2CH]* → cyclo[CCH(O)CH2CH2CCHCHCH]* + H*", "face": "Rh(111)", "about": "Part of a network of reactions for the thermal atomic layer deposition of Rh on itself. The slab was cut from the crystal at rev-vdW-DF2's lattice (a = 3.811 Å), and is 6.6 Å thick, with its lowest 50% of atoms held. In rev-vdW-DF2's tests of this slab with Cl, CO and an adatom, a finer k-mesh than the energies' moved an energy of adsorption by up to 0.01 eV (0.6%), a wider cell (where the site was the same) by 0.04 eV (2.1%), and more held layers by 0.06 eV (3.0%), where the percentages are of those energies' mean size. The clean slab has no moment in rev-vdW-DF2, but r²SCAN+rVV10 has a magnetic state that is 3 meV an atom lower, which isn't used.", "method": "Plane-wave PAW DFT in our DFT code. rev-vdW-DF2 made the structures and vibrations, from starts that learned potentials proposed, and r²SCAN+rVV10, optB88-vdW and RPBE are single points on those structures. optB88-vdW is close kin to rev-vdW-DF2, so their agreement shows little, and RPBE has no dispersion, so it binds large fragments too weakly. A star marks what is adsorbed. Each fragment is alone in its cell on a clean face, where a film that grows is crowded and rough. Energies are electronic, with no zero-point energy unless they say so. The slab is Rh64, with its lowest 32 atoms held, in a cell of 1.01 nm² by 25 Å, with a dipole correction. Its k-mesh is 2×2 shifted for structures and 3×3 shifted for energies, which are extrapolated from a Gaussian smearing of 0.2 eV. Each energy had a search for lower electronic states. rev-vdW-DF2's also tested for a magnet, and the other methods have spin only where it found one. Wavenumbers are with the slab held still, so by the reduced mass the stretch of a bond to one of its atoms is too low, by up to about half where that atom is much the lighter. Reactants and products are each at their lowest found, and apart, from runs that aren't among those timed here. Atoms count as bonded within 1.22 times the sum of their covalent radii plus 0.1 Å, and hollows of different stacking aren't told apart.", "search": "The learned potential PET-MAD began 18 scans and 40 guesses with the bonds half made, and refined the lowest, which it also tried at 24 other places. Another learned potential climbed from 32 copies of the lowest tops. DFT tried 1 of the lowest paths, and a lower one may exist. Moves between sites and conformers are taken to be faster than the step. One calculator jumped between all these structures, which is the likely cause of any warning on its trajectory's energy.", "known_errors": ["Against 15 barriers of small molecules on Ru, Rh, Ir and NiAl, derived from measurements (three are those of functionals that match molecular beams, one of them RPBE), the mean absolute error was 0.41 eV (46% of the mean size) in rev-vdW-DF2, 0.50 (55%) in r²SCAN+rVV10, 0.35 (39%) in optB88-vdW and 0.16 (18%) in RPBE. On average rev-vdW-DF2 put the 7 from the gas 0.56 eV (77%) too low, the 5 splittings on the surface 0.29 eV (31%) too low and the 3 recombinations 0.28 eV (22%) too high. In rev-vdW-DF2, 29 differences between them of over 0.2 eV (0.87 on average) were 58% off, and 86% had the right sign. So rev-vdW-DF2 missed our pass mark (0.2 eV and 25%, with differences under 50% off and 85% right in sign). RPBE met it. Trends between faces are barely tested. No measured case had a halogen, a precursor or a large ligand, or was on Mo or a silicide.", "A random 162 steps were searched again on PET-MAD alone, about three times as hard and from another seed. In rev-vdW-DF2 its top was over 0.1 eV lower (about 14% of a typical barrier) in 24, and that much higher in 11. Only 10 of the lower ones were converged saddles that lead to the products, and those were at most 0.5 eV lower.", "As a test of the program alone, VASP made r²SCAN+rVV10 single points on the same structures for 1099 steps of smaller fragments without spin. Its barriers differed from our DFT code's by a mean 0.004 eV (0.6% of their mean size), and by at most 0.03."], "outcome": "The top is a saddle that was converged on DFT's forces, with a negative curvature along its mode. DFT relaxations from its two sides gave the structures before and after it. Those could stop at 0.05 eV/Å, so either may be a shelf and no true minimum.", "top_above_the_reactants_eV": {"rev-vdW-DF2": 0.54, "r²SCAN+rVV10": 0.51, "optB88-vdW": 0.61, "RPBE": 0.6, "range": "0.10 eV, 18% of their mean size (0.10 eV without RPBE)"}, "reaction_energy_eV": {"rev-vdW-DF2": -0.65, "r²SCAN+rVV10": -0.76, "optB88-vdW": -0.56, "RPBE": -0.55, "range": "0.21 eV, 33% of their mean size (0.20 eV without RPBE)", "signs": "agree"}, "rates": {"about": "By transition-state theory, at kT/h over the highest in free energy of the top and the two sides, with no tunnelling, diffusion or count of equivalent paths. Where two fragments meet, a constant is per site, and is to be multiplied by both coverages. The adsorbate's atoms vibrate harmonically on a rigid slab, with imaginary modes and those under 50 cm⁻¹ raised to that, which understates the entropy of what is loosely bound.", "°C": [200, 300, 400], "forward": {"rev-vdW-DF2_zero_point_change_to_the_top_eV": -0.11, "rev-vdW-DF2_prefactor_over_the_top_at_300_°C_per_s": "7.8e+12", "log10_rate_constant_per_s": {"rev-vdW-DF2": [8.3, 9.1, 9.7], "r²SCAN+rVV10": [8.6, 9.3, 9.9], "optB88-vdW": [7.5, 8.5, 9.2], "RPBE": [7.7, 8.6, 9.3], "range": [1.1, 0.8, 0.7], "range_without_RPBE": [1.1, 0.8, 0.7]}}, "backward": {"rev-vdW-DF2_zero_point_change_to_the_top_eV": 0.01, "rev-vdW-DF2_prefactor_over_the_top_at_300_°C_per_s": "5.8e+12", "log10_rate_constant_per_s": {"rev-vdW-DF2": [-0.1, 2.2, 3.8], "r²SCAN+rVV10": [-1.0, 1.4, 3.1], "optB88-vdW": [0.1, 2.3, 3.9], "RPBE": [0.4, 2.6, 4.1], "range": [1.4, 1.2, 1.0], "range_without_RPBE": [1.1, 0.9, 0.8]}}}, "in_rev-vdW-DF2": {"apart": {"cyclo[CCH(O)CH2CH2CCHCH2CH]*": "O to 1 Rh; C to 2 Rh (×2); C to 1 Rh (×2)", "H*": "H to 3 Rh", "cyclo[CCH(O)CH2CH2CCHCHCH]*": "O to 1 Rh; C to 2 Rh (×2); C to 1 Rh (×3)"}, "along_the_path": {"before": {"eV_against_the_top_on_the_structures_mesh": -0.52, "parting_C7–H8_Å": 1.1, "bonded": "O to 1 Rh; C to 2 Rh (×2); C to 1 Rh (×2)"}, "top": {"eV_against_the_top_on_the_structures_mesh": 0.0, "parting_C7–H8_Å": 1.22, "bonded": "O to 1 Rh; C to 2 Rh (×2); C to 1 Rh (×3); H to 1 Rh"}, "after": {"eV_against_the_top_on_the_structures_mesh": -1.07, "parting_C7–H8_Å": 2.75, "bonded": "O to 1 Rh; C to 2 Rh (×2); C to 1 Rh (×3); H to 3 Rh"}}, "at_the_top": {"bonds_to_the_slab_Å": {"O1–Rh(s)": [1.98], "C4–Rh(s)": [2.04, 2.06], "C5–Rh(s)": [2.13], "C7–Rh(s)": [2.43], "H8–Rh(s)": [2.01], "C10–Rh(s)": [2.1], "C12–Rh(s)": [2.06, 2.07]}, "own_bonds_Å": {"O1–C2": 1.41, "C2–C4": 1.51, "C4–C5": 1.46, "C5–C7": 1.5, "C7–H8": 1.22, "C7–C10": 1.52, "C10–C12": 1.48, "C12–C13": 1.52, "C2–C16": 1.55, "C13–C16": 1.54}, "bader_charge_e": -0.7, "bader_charges_e": {"O1": -0.93, "C2": 0.55, "C4": -0.19, "C5": -0.09, "C7": -0.05, "C10": -0.09, "C12": -0.18, "C13": 0.04, "C16": 0.04}, "work_function_eV": {"clean": 5.43, "with_it": 4.33}, "d_band_centre_of_the_bonded_atoms_when_clean_eV": -1.77, "largest_move_of_a_slab_atom_Å": 0.2, "wavenumbers_cm-1": "420i 110 134 161 193 250 293 315 364 403 419 449 466 485 550 633 641 668 745 783 798 808 837 886 904 914 965 996 998 1014 1036 1099 1111 1136 1170 1195 1214 1236 1269 1270 1286 1295 1319 1392 1411 1653 2799 2832 2910 2912 2936 2945 2978 2980", "structure_Å": "O1 0.00 0.00 2.04; C2 1.13 -0.58 2.64; H3 1.62 0.18 3.29; C4 2.16 -1.06 1.64; C5 3.40 -1.67 2.07; H6 4.09 -1.05 2.67; C7 3.52 -3.14 2.33; H8 4.47 -3.55 1.69; H9 3.97 -3.35 3.32; C10 2.35 -4.05 2.00; H11 2.33 -4.96 2.62; C12 1.02 -3.47 1.69; C13 0.11 -2.95 2.78; H14 -0.87 -2.65 2.36; H15 -0.10 -3.77 3.49; C16 0.70 -1.76 3.55; H17 -0.05 -1.38 4.27; H18 1.58 -2.08 4.14; Rh(s) 0.04 0.13 0.07; Rh(s) 1.39 -2.20 0.11; Rh(s) 2.76 0.11 0.08; Rh(s) 4.20 -2.24 0.18; Rh(s) 2.79 -4.61 0.03; Rh(s) 0.12 -4.53 0.15"}}, "run_times": ["a search for a fragment's poses with the learned potential PET-MAD (82 atoms): 461 s on 16 vCPUs (Intel Xeon).", "a search for a step's saddles with the learned potential PET-MAD (82 atoms): 646 s on 16 vCPUs (AMD EPYC).", "rev-vdW-DF2 search for a saddle and its ends in our DFT code, with the learned potential PET-MAD choosing the steps (82 atoms): 470 s on 16 vCPUs (AMD EPYC).", "rev-vdW-DF2 relaxation of a slab in our DFT code (64 atoms): 27 s on 16 vCPUs (AMD EPYC).", "rev-vdW-DF2 single point on a slab in our DFT code, with a search for lower electronic states, 3 runs (64 to 82 atoms): 18 to 335 s each on 16 vCPUs (AMD EPYC).", "r²SCAN+rVV10 single point on a slab in our DFT code, with a search for lower electronic states, 2 runs (64 to 82 atoms): 101 to 178 s each on 16 vCPUs (AMD EPYC).", "optB88-vdW single point on a slab in our DFT code, with a search for lower electronic states, 2 runs (64 to 82 atoms): 40 to 51 s each on 16 vCPUs (AMD EPYC).", "RPBE single point on a slab in our DFT code, with a search for lower electronic states, 2 runs (64 to 82 atoms): 29 to 116 s each on 16 vCPUs (AMD EPYC).", "searches for saddles and their ends with a learned potential, and not DFT (82 atoms): 7 s on one shared H100.", "rev-vdW-DF2 force constants of an adsorbate by finite differences in our DFT code, 3 runs (82 atoms): 545 to 1,290 s each on 16 vCPUs (AMD EPYC, Intel Xeon)."]}